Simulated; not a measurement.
{"formula": "Ti6PdPt", "space_group": "Pm-3", "property": "magnetic moments under pressure", "method": {"name": "r²SCAN, from cells of slightly less and more volume with the shape and atoms relaxed, at 0 K", "program": "dft", "known_error": "In our tests of r²SCAN on three strongly magnetic metals, the net moment's fall with pressure was within 12% of the measured one in two of them, but three times too small in YFe₂, and in 29 crystals whose d ln m/d ln V was 1 or more, another meta-GGA found no magnetic order in half, and typically differed by a factor of two in the rest."}, "notes": ["The values leave out spin–orbit coupling."], "caution": "Some of these results are doubtful; see the notes after them.", "structure": {"cell": {"a": 5.044}, "sites": [["Ti", "6f", 0.2507, 0, 0.5], ["Pd", "1a", 0, 0, 0], ["Pt", "1b", 0.5, 0.5, 0.5]], "relaxed_in": "r²SCAN", "starting_structure": "a calculated one from the Open Quantum Materials Database"}, "values": {"log_moment_slope_with_log_volume": 1.68, "hydrostatic_bulk_modulus_GPa": 154}, "ground_state": {"method": "r²SCAN", "program": "dft", "energy_above_hull_meV_per_atom": 2, "magnetic_order": "ferrimagnetic", "kind_of_order_is_decided_in_this_method": false}, "notes_on_the_results": {"notes": ["With 2% less and more volume (steps of 0.02 in ln V), and the shape and atoms relaxed, in the same magnetic order, the pressure changes by +3.20 and −2.94 GPa, which is a bulk modulus of 154 GPa.", "The integral of the spin density's size, which is 0.41 μB per atom, changes by −3.35% when squeezed and by +3.36% when stretched, so d ln m/d ln V is 1.68. The net moment changes by −0.029 and +0.028 μB per formula unit.", "Its elastic constants didn't settle whether the structure is mechanically stable, and these results are for it with its symmetry kept.", "The remaining notes are on the crystal's structure and ground state.", "The magnetic order is undecided, since the lowest states are too close to rank with confidence. DFT often gives a metal weak moments that the real one lacks, so this one's may not be real."]}, "run_times": {"this_property": ["r²SCAN relaxation in a fixed cell, 6 runs (8 atoms, 686 k-points, spin-polarised): from 20 s (1 step) to 36 s (3 steps) on 16 vCPUs (AMD EPYC), summing to 2.7 min."]}}